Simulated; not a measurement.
{"formula": "Li8FeO6", "space_group": "P-1", "property": "band gap", "method": {"name": "HSE06, without phonons or spin–orbit coupling", "program": "dft", "known_error": "In our tests on 44 magnetic insulators of 3d metals, HSE06 missed the measured gap, mostly an edge of absorption, by 0.7 eV on average, and was usually too wide."}, "notes": ["Whether the gap is direct is judged in the zone of the magnetic cell, which is twice as large as the crystal's primitive cell and folds its bands.", "The remaining notes are on the crystal's structure and ground state.", "r²SCAN+U can choose the wrong magnetic order, or give one to a crystal that really has none."], "values": {"band_gap_eV": 2.14, "gap_type": "indirect", "least_direct_gap_eV": 2.2, "sizes_of_the_largest_moments_within_atomic_spheres_μB": {"Fe": 3.36, "O": 0.12}}, "structure": {"cell": {"a": 5.247, "b": 5.289, "c": 5.734, "alpha": 62.78, "beta": 89.96, "gamma": 63.48}, "sites": [["Li", "2i", 0.1005, 0.4172, 0.341], ["Li", "2i", 0.231, 0.8676, 0.6429], ["Li", "2i", 0.3727, 0.3091, 0.0249], ["Li", "2i", 0.4868, 0.7425, 0.3581], ["Fe", "1a", 0, 0, 0], ["O", "2i", 0.1028, 0.126, 0.2312], ["O", "2i", 0.2175, 0.1543, 0.7642], ["O", "2i", 0.4008, 0.5104, 0.2402]], "relaxed_in": "r²SCAN+U (U = 2.5 eV on Fe)", "starting_structure": "a calculated one from the Alexandria database"}, "ground_state": {"method": "r²SCAN+U", "program": "dft", "energy_above_hull_meV_per_atom": 28, "band_gap_eV": 1.0, "magnetic_order": "antiferromagnetic"}, "run_times": {"this_property": ["HSE06 single point with band energies (30 atoms, 32 k-points, bands at 6 k-points, spin-polarised): 43 s on 16 vCPUs (Intel Xeon)."]}}